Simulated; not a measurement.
{"formula": "Sr2IrCu", "space_group": "R3m", "property": "relaxed structure and formation energy", "method": {"name": "r²SCAN+rVV10", "program": "our DFT code", "known_error": "On layered crystals in our tests, it missed measured formation enthalpies by 0.08 eV per atom and volumes by 1.9% on average. Its competing phases and elements may have used any of our builds. Put on one zero, their energies agreed within 0.13 meV per atom in nine of ten, but about one magnetic run in fifty ended in another state."}, "notes": ["A learned potential took the relaxation's first steps, and DFT finished it. No distortion of lower symmetry was looked for, except any that an order of spins or orbitals brings, so the crystal may be unstable against one.", "The hull is built from a list of measured and predicted phases of these elements, in the same method. Most of those were relaxed by a learned potential and then loosely by DFT, which in a few left the potential's cell as it was.", "In our tests the cohesive energies of 22 transition metals missed by 0.4 eV per atom on average, and a compound carries its elements' errors in proportion.", "A label such as Sr1 counts that element's sites, in the structure's order.", "The formation energy is relative to fcc Sr (ferromagnetic in r²SCAN+rVV10, unlike the real metal; the moments lower that metal by about 8 meV per Sr atom), fcc Ir and fcc Cu.", "Our list of phases has no other structure of this formula, so none was compared."], "values": {"formation_energy_eV_per_atom": -0.156, "energy_above_hull_meV_per_atom": 18, "cohesive_energy_eV_per_atom": 4.06, "band_gap_eV": 0.0, "states_at_fermi_level_per_eV_per_atom": null, "unenhanced_sommerfeld_coefficient_mJ_per_K2_per_mol_of_atoms": null, "density_g_per_cm3": 5.87, "volume_Å3_per_atom": 30.48, "magnetic_order": "none", "formation_energy_with_spin_orbit_eV_per_atom": -0.141, "band_gap_with_spin_orbit_eV": 0.0, "states_at_fermi_level_with_spin_orbit_per_eV_per_atom": null, "dimensions_of_bonding": 2, "is_polar": true, "nearest_neighbours_Å": {"Ir–Cu": 2.45, "Sr–Cu": 3.13, "Sr–Ir": 3.13}, "neighbours": {"Sr1": "3 Ir at 3.13 Å and 3 Cu at 3.14 Å", "Sr2": "3 Cu at 3.13 Å and 3 Ir at 3.14 Å", "Ir": "3 Cu at 2.45 Å and 6 Sr (3 at 3.13 and 3 at 3.14 Å)", "Cu": "3 Ir at 2.45 Å and 6 Sr (3 at 3.13 and 3 at 3.14 Å)"}, "shortest_distances_of_other_pairs_Å": {"Sr–Sr": 3.9}, "lowest_mixture_of_other_formulas": [{"formula": "SrCu", "space_group": "P6_3/mmc", "share_of_atoms": 0.5, "formation_energy_eV_per_atom": -0.051, "structure_is_from": "the Materials Project"}, {"formula": "SrIr", "space_group": "P6_3/mmc", "share_of_atoms": 0.5, "formation_energy_eV_per_atom": -0.297, "structure_is_by_analogy": true}], "energy_above_that_mixture_meV_per_atom": 18}, "structure": {"cell": {"a": 4.248, "c": 23.401}, "sites": [["Sr", "3a", 0, 0, 0], ["Sr", "3a", 0, 0, 0.1667], ["Ir", "3a", 0, 0, 0.4166], ["Cu", "3a", 0, 0, 0.7501]], "relaxed_in": "r²SCAN+rVV10", "before_relaxation": {"source": "a calculated one from the Alexandria database", "space_group": "R3m", "cell": {"a": 4.323, "c": 23.423}, "sites": [["Sr", "3a", 0, 0, 0], ["Sr", "3a", 0, 0, 0.1653], ["Ir", "3a", 0, 0, 0.4158], ["Cu", "3a", 0, 0, 0.7494]]}}, "notes_on_the_results": {"notes": ["The values with spin–orbit coupling rest on a further run, with no atom moved. All the others leave it out. In our tests on six compounds, our DFT code and VASP differed by 0.01 eV per atom on average in the coupling's effect on the formation energy. The states vary steeply with energy near the Fermi level, so their average can be far from the density at that level itself.", "The strongest bonds, judged by their lengths, form layers, and the shortest contact between those is Sr–Sr at 4.61 Å.", "The relaxed crystal is itself among the listed phases, one from Alexandria.", "No lower state came from starting with parallel or opposed spins. The first, coarse run had moments, which died in the relaxation.", "No value is given for the states at the Fermi level or the Sommerfeld coefficient, since the states vary too steeply with energy there for an average to describe them."]}, "run_times": {"relaxation_and_ground_state": ["The learned potential PET-MAD, first guess at the structure, which DFT may not use (4 atoms): 10 s on 4 vCPUs (AMD EPYC).", "Our DFT code, r²SCAN+rVV10 single point, 7 runs: from 9 s (4 atoms, 338 k-points, light settings) to 21 s (8 atoms, 169 k-points, spin-polarised, light settings) on 4 vCPUs (AMD EPYC), summing to 1.7 min.", "Our DFT code, r²SCAN+rVV10 single point, 2 runs (8 atoms, 196 k-points, spin-polarised, light settings): 13 to 14 s each on 16 vCPUs (AMD EPYC).", "Our DFT code, r²SCAN+rVV10 relaxation, 3 runs (4 atoms): from 17 s to 18 s (both of those: 392 k-points, spin-polarised, 6 steps) on 16 vCPUs (AMD EPYC), summing to 52 s.", "Our DFT code, r²SCAN+rVV10 single point with band energies (4 atoms, 400 k-points, bands at 213 k-points): 26 s on 4 vCPUs (AMD EPYC).", "Our DFT code, r²SCAN+rVV10 single point with density of states (4 atoms, 1,323 k-points): 10 s on 16 vCPUs (AMD EPYC).", "Our DFT code, r²SCAN+rVV10+SOC single point with density of states (4 atoms, 1,323 k-points): 25 s on 16 vCPUs (AMD EPYC).", "Together these used 40 vCPU-minutes."]}}